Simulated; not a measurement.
{"formula": "K2Tl(CO3)2", "space_group": "C2/m", "property": "orbital make-up of the electronic states", "method": {"name": "r²SCAN, with Löwdin's projections of the states", "program": "our DFT code", "known_error": "In our tests on 61 crystals, our DFT code and VASP agreed within 0.05 eV on a centre and 1 point on a share nine times in ten, but another choice of orbitals often changes a share by 10 to 60% of itself, and typically moves a centre by 0.1 eV, or by 0.3 for an early metal's d and 0.7 for a metal's p."}, "notes": ["Our DFT code projects the states on free atoms' orbitals, made orthogonal by Löwdin's method, and our own script averages over energy, so counts and shares are approximate.", "A shell's centre is the mean energy of the middle 80% of its filled states, over all its element's atoms, and its marks are the means around their 10% and 90% points. Its count includes its share of the bonds, so a formally empty shell has one too.", "What a shell has below the lowest energy that is counted, as in the 2s bands of N, O and F, is left out, so its count can be short.", "Energies are from the Fermi level, and states are counted down to −12 eV, or −17 for K 3p and Tl 6s. A shell may have gaps between its marks, so its centre is a mean and needn't be a level. Weight in a distant band can pull a mark far out, and the centre too.", "Densities of states are of both spins, and are converged to about 5%, except beside narrow peaks and in dips. Those at the Fermi level are averaged over about 0.1 eV, so beside a steep edge they take in its tail.", "The empty d shell of K isn't projected on, though those of Ca, Sr and Ba are. So the other atoms' figures take in part of that weight, and can read up to about a fifth higher than they would beside one of those three.", "The rest of the states lies in shells that aren't named, such as most elements' outer s, or in no orbital, as between the atoms. Most metals' empty p shells aren't projected on, so their neighbours' counts and shares take in part of that weight.", "These states are calculated without spin–orbit coupling, which would split Tl 6p."], "values": {"filled_shells": {"K 3p": {"electrons_per_atom": 6.0, "centre_eV": -12.42, "lower_mark_eV": -12.6, "upper_mark_eV": -12.3}, "Tl 6s": {"electrons_per_atom": 1.4, "centre_eV": -3.89, "lower_mark_eV": -8.3, "upper_mark_eV": -0.4}, "Tl 6p": {"electrons_per_atom": 0.6, "centre_eV": -5.24, "lower_mark_eV": -8.6, "upper_mark_eV": -2.3}, "C 2p": {"electrons_per_atom": 1.4, "centre_eV": -6.57, "lower_mark_eV": -7.3, "upper_mark_eV": -5.6}, "O 2p": {"electrons_per_atom": 4.8, "centre_eV": -3.77, "lower_mark_eV": -7.7, "upper_mark_eV": -1.2}}, "states_at_the_fermi_level_per_eV_per_atom": 0.085, "mean_states_per_eV_per_atom_in_ranges_from_the_fermi_level": {"−1.5 to 0 eV": 0.3, "−0.3 to 0 eV": 0.085, "0 to 0.3 eV": 0.089, "0 to 1.5 eV": 0.061}, "shares_at_the_fermi_level_percent": {"O 2p": 49, "Tl 6s": 39, "C 2p": 2, "Tl 6p": 2, "the rest": 7}, "states_at_the_fermi_level_per_eV_per_atom_of_its_element": {"Tl 6s": 0.37, "Tl 6p": 0.015, "C 2p": 0.012, "O 2p": 0.077}}, "structure": {"cell": {"a": 9.754, "b": 5.394, "c": 6.789, "beta": 115.93}, "sites": [["K", "4i", 0.1929, 0, 0.6721], ["Tl", "2a", 0, 0, 0], ["C", "4i", 0.4589, 0, 0.2382], ["O", "4i", 0.3152, 0, 0.1427], ["O", "8j", 0.0385, 0.2953, 0.2909]], "relaxed_in": "r²SCAN", "starting_structure": "a calculated one from the Alexandria database"}, "ground_state": {"method": "r²SCAN", "program": "our DFT code", "energy_above_hull_meV_per_atom": 54, "magnetic_order": "none"}, "notes_on_the_results": {"notes": ["Within 1.5 eV of the Fermi level the density of states, per eV and atom and averaged over about 0.1 eV, is highest (0.82) at −1.10 eV. It stays above half of that from −1.28 to −0.78 eV. Within 1.5 eV of the Fermi level it is lowest (0.000) at the upper end of that range.", "The remaining notes are on the crystal's structure and ground state.", "The ground state's Fermi level lies about 0.7 eV below a gap of about 3.7 eV, with 1 hole between them for every 11 atoms."]}, "run_times": {"this_property": ["Our DFT code, r²SCAN single point with density of states (11 atoms, 384 k-points, 2,475-point k-mesh for the density of states): 47 s on 16 vCPUs (Intel Xeon)."]}}